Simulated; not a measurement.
{"formula": "InGa7O12", "space_group": "P-1", "property": "a calculation that gave no result", "of": {"calculation": "a search for hops corrected by DFT", "settings": {"ion": "O", "by": "vacancy", "directions": 1}}, "method": {"name": "a search for hops corrected by DFT, for the crystal as relaxed in r²SCAN", "program": "UPET 0.3.1, and the DFT code"}, "notes": ["The remaining notes are on the crystal's structure and ground state.", "The gap in r²SCAN is typically 20 to 30% too narrow, by our tests."], "structure": {"cell": {"a": 7.648, "b": 7.747, "c": 8.508, "alpha": 72.23, "beta": 75.52, "gamma": 67.08}, "sites": [["In", "2i", 0.0227, 0.2895, 0.2882], ["Ga", "2i", 0.0923, 0.0959, 0.7071], ["Ga", "2i", 0.1645, 0.6662, 0.0469], ["Ga", "2i", 0.2274, 0.4593, 0.4589], ["Ga", "2i", 0.2801, 0.0402, 0.0355], ["Ga", "2i", 0.3498, 0.8414, 0.4509], ["Ga", "2i", 0.4175, 0.4071, 0.7948], ["Ga", "2i", 0.4774, 0.2107, 0.2099], ["O", "2i", 0.0352, 0.3173, 0.536], ["O", "2i", 0.0561, 0.2724, 0.0384], ["O", "2i", 0.1259, 0.8711, 0.1334], ["O", "2i", 0.1369, 0.8988, 0.6093], ["O", "2i", 0.2163, 0.4606, 0.6877], ["O", "2i", 0.2259, 0.4456, 0.2201], ["O", "2i", 0.3023, 0.0197, 0.8104], ["O", "2i", 0.3021, 0.0537, 0.2687], ["O", "2i", 0.3708, 0.6182, 0.8786], ["O", "2i", 0.3724, 0.6361, 0.3702], ["O", "2i", 0.4452, 0.2248, 0.4411], ["O", "2i", 0.4649, 0.1912, 0.973]], "relaxed_in": "r²SCAN", "starting_structure": "an ordered model of a disordered alloy, made by putting other elements into a structure from the Materials Project or the Crystallography Open Database and relaxing it with the learned potential PET-OMat"}, "ground_state": {"method": "r²SCAN", "program": "dft", "energy_above_hull_meV_per_atom": 7, "magnetic_order": "none"}, "notes_on_the_results": {"notes": ["No barrier is given for O by vacancies, since DFT moves the vacancy's atoms so far from the learned potential's places that it may be another one. The search ran in the learned potential PET-MAD, in a supercell of 80 atoms that repeats every 8.5 Å, with the crystal's lattice held. The vacancy is made by removing O²⁻, against a uniform background charge. As the potential relaxes it in this supercell, without DFT, the vacancy is lowest at O3. It is as low at O4, 0.02 eV higher at O5, 0.08 eV higher at O2 and 0.08 eV higher at O10. In r²SCAN, O12 is the lowest, and O11 is 0.05 eV higher, O7 is 0.06 eV higher, O5 is 0.07 eV higher, O6 is 0.09 eV higher, O1 is 0.11 eV higher, O8 is 0.16 eV higher, O2 is 0.17 eV higher, O10 is 0.43 eV higher, O3 is 0.52 eV higher, O4 is 0.82 eV higher and O9 is 1.08 eV higher. As DFT relaxed O3, an atom moved 1.1 Å, so its energy may be another form's. As DFT relaxed O4, an atom moved 0.9 Å, so its energy may be another form's. As DFT relaxed O5, an atom moved 1.1 Å, so its energy may be another form's. As DFT relaxed O2, an atom moved 1.1 Å, so its energy may be another form's. As DFT relaxed O10, an atom moved 1.2 Å, so its energy may be another form's. As DFT relaxed O9, an atom moved 0.8 Å, so its energy may be another form's. As DFT relaxed O6, an atom moved 1.3 Å, so its energy may be another form's. As DFT relaxed O11, an atom moved 1.2 Å, so its energy may be another form's. Energies are counted from the vacancy's lowest form, and the potential's values, in the same supercell, are in brackets. Those values and all of the potential's other figures below come from structures that the potential relaxed and DFT didn't. The potential's figures are counted from its own lowest form, which it puts 0.17 eV below the one that is lowest in r²SCAN. The vacancy's hops calculated in r²SCAN are one from O1 to O1, of 2.57 Å, with its saddle at 1.33 eV (1.68); one from O5 to O1, of 2.79 Å, at 1.34 eV (1.57); one from O2 to O2, of 3.18 Å, at 1.41 eV (1.65); one from O5 to O2, of 3.07 Å along [1 1 −2], at 1.55 eV (1.70). For the form that is 0.06 eV higher, the form that is 0.11 eV higher and the form that is 0.16 eV higher, DFT's energy is that of a structure which the potential relaxed and DFT didn't. The potential's own energies, on structures that it relaxed and DFT didn't, give 1.70 eV in this supercell. DFT has no energy for the saddle that limits the path, so none of its figures counts as a value. The potential's own figures are also in doubt, since the vacancy's forms shift against each other by 1.60 eV between supercells of 80 and 320 atoms. Within one search, any second potential only recalculates the energies, with no atom moved, and its figures aren't given here."]}, "run_times": {"this_calculation": ["The learned potential PET-MAD, relaxations and nudged elastic bands for a vacancy's hops, then single points of the smaller cell in PET-OMat (79 atoms, at least 43 paths, minima and saddles relaxed again with 319 atoms): 1.7 h on 16 vCPUs (AMD EPYC).", "The learned potential PET-MAD, finite-difference Hessian to precondition DFT's steps, 16 runs (79 atoms): 54 to 82 s each on 4 vCPUs, summing to 18 min.", "r²SCAN single point, 85 runs (79 atoms, 1 k-point, charged cell): 17 to 41 s each on 4 vCPUs (AMD EPYC), summing to 41 min.", "Together these used 32 vCPU-hours."]}}